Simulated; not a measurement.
{"formula": "HfZr2Rh", "space_group": "Cmcm", "property": "orbital make-up of the electronic states", "method": {"name": "r²SCAN, with Löwdin's projections of the states", "program": "our DFT code", "known_error": "In our tests on 61 crystals, our DFT code and VASP agreed within 0.05 eV on a centre and 1 point on a share nine times in ten, but another choice of orbitals often changes a share by 10 to 60% of itself, and typically moves a centre by 0.1 eV, or by 0.3 for an early metal's d and 0.7 for a metal's p."}, "notes": ["Our DFT code projects the states on free atoms' orbitals, made orthogonal by Löwdin's method, and our own script averages over energy, so counts and shares are approximate.", "A shell's centre is the mean energy of the middle 80% of its filled states, over all its element's atoms, and its marks are the means around their 10% and 90% points. Its count includes its share of the bonds, so a formally empty shell has one too.", "Energies are from the Fermi level, and states are counted down to −12 eV, or −17 for Hf 5d and Zr 4d. A shell may have gaps between its marks, so its centre is a mean and needn't be a level. Weight in a distant band can pull a mark far out, and the centre too.", "Densities of states are of both spins, and are converged to about 5%, except beside narrow peaks and in dips. Those at the Fermi level are averaged over about 0.1 eV, so beside a steep edge they take in its tail.", "The rest of the states lies in shells that aren't named, such as most elements' outer s, or in no orbital, as between the atoms. Most metals' empty p shells aren't projected on, so their neighbours' counts and shares take in part of that weight.", "These states are calculated without spin–orbit coupling, which would split Hf 5d."], "values": {"filled_shells": {"Hf 5d": {"electrons_per_atom": 2.8, "centre_eV": -1.76, "lower_mark_eV": -3.8, "upper_mark_eV": -0.3}, "Zr 4d": {"electrons_per_atom": 3.1, "centre_eV": -1.64, "lower_mark_eV": -3.8, "upper_mark_eV": -0.3}, "Rh 4d": {"electrons_per_atom": 8.3, "centre_eV": -3.22, "lower_mark_eV": -4.1, "upper_mark_eV": -1.7}}, "states_at_the_fermi_level_per_eV_per_atom": 0.98, "mean_states_per_eV_per_atom_in_ranges_from_the_fermi_level": {"−1.5 to 0 eV": 1.05, "−0.3 to 0 eV": 1.08, "0 to 0.3 eV": 0.82, "0 to 1.5 eV": 0.86}, "shares_at_the_fermi_level_percent": {"Zr 4d": 51, "Hf 5d": 25, "Rh 4d": 9, "the rest": 15}, "states_at_the_fermi_level_per_eV_per_atom_of_its_element": {"Hf 5d": 0.99, "Zr 4d": 1.01, "Rh 4d": 0.33}}, "structure": {"cell": {"a": 3.27, "b": 10.742, "c": 9.368}, "sites": [["Hf", "4c", 0, 0.078, 0.25], ["Zr", "8f", 0, 0.369, 0.0485], ["Rh", "4c", 0, 0.7768, 0.25]], "relaxed_in": "r²SCAN", "starting_structure": "a calculated one from the Alexandria database"}, "ground_state": {"method": "r²SCAN", "program": "our DFT code", "energy_above_hull_meV_per_atom": 30, "magnetic_order": "none"}, "notes_on_the_results": {"notes": ["Within 1.5 eV of the Fermi level the density of states, per eV and atom and averaged over about 0.1 eV, is highest (1.37) at −0.50 eV. It stays above half of that from −1.08 to +0.68 eV. Within 1.5 eV of the Fermi level it is lowest (0.60) at the lower end of that range."]}, "run_times": {"this_property": ["Our DFT code, r²SCAN single point with density of states (8 atoms, 484 k-points, 3,087-point k-mesh for the density of states): 33 s on 16 vCPUs (AMD EPYC)."]}}